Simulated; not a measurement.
{"formula": "ScPd3", "space_group": "Pm-3m", "property": "vacancy", "of": {"defect": "Sc vacancy", "charge": 0}, "method": {"name": "r²SCAN supercell, relaxed in a fixed cell", "program": "dft", "known_error": "In 25 pure metals the vacancy's energy was 0.3 eV from the measured one on average and up to 1.1 eV off; no alloy or metallic compound was checked, and of magnetic compounds only two oxides, whose O vacancies were 0.3 and 0.9 eV too high."}, "notes": ["It is in a supercell of 48 atoms that repeats every 9.7 Å.", "In the compound the chemical potential of Sc is at most its element's, and wherever it is lower, the vacancy costs less by as much."], "values": {"formation_energy_with_its_atom_put_in_its_element_eV": 4.94, "the_same_with_no_atom_moved_eV": 4.96, "element_as": "hcp Sc (space group P6_3/mmc, ferromagnetic in r²SCAN, unlike the real metal; the moments lower that metal by about 40 meV per Sc atom)", "change_of_net_moment_muB": 0.0}, "structure": {"cell": {"a": 3.974}, "sites": [["Sc", "1a", 0, 0, 0], ["Pd", "3c", 0, 0.5, 0.5]], "relaxed_in": "r²SCAN", "starting_structure": "a measured one from the Crystallography Open Database"}, "ground_state": {"method": "r²SCAN", "program": "dft", "energy_above_hull_meV_per_atom": 0, "magnetic_order": "none"}, "notes_on_the_results": {"notes": ["Relaxing moves the nearest atoms: 12 Pd by 0.02 Å inwards.", "A learned potential (PET-OMat) gave DFT its first guess, and found no other low minimum by pushing the atoms around this vacancy."]}, "run_times": {"this_property": ["The learned potential PET-OMat, relaxations of a supercell with a vacancy (47 atoms, 1 defect position): 31 s on 16 vCPUs (AMD EPYC).", "r²SCAN relaxation in a fixed cell, 2 runs (3×3×3 k-mesh, 4 steps): 19 s (48 atoms) and 30 s (47 atoms) on 16 vCPUs (AMD EPYC).", "r²SCAN single point, 4 runs (47 atoms): from 18 s (3×3×3 k-mesh) to 1.7 min (192 k-points) on 16 vCPUs (AMD EPYC), summing to 3.6 min.", "r²SCAN single point, 2 runs (4 atoms): 10 s (324 k-points) and 31 s (2,304 k-points) on 4 vCPUs (AMD EPYC).", "Together these used 82 vCPU-minutes.", "Its runs, timed or not, include those on the perfect crystal, but not any shared ones behind its element's energy."]}}